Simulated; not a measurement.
{"formula": "Cs2KScBr6", "space_group": "Fm-3m", "property": "effective masses", "method": {"name": "r²SCAN+rVV10 without spin–orbit coupling or phonons, as the bare bands' conductivity masses, averaged over each edge's carriers at 300 K", "program": "The DFT code and BoltzTraP2 26.3.1"}, "notes": ["The distance to the next band is the least at one k-point, among the states within 0.1 eV of the edge.", "Spin–orbit coupling splits a degenerate valence top, and in our tests on nine cubic crystals made the holes' density-of-states mass 1.8 times lighter.", "The remaining notes are on the crystal's structure and ground state.", "The gap of a halide in r²SCAN+rVV10 is typically 25 to 35% too narrow, by our tests."], "caution": "Some of these results are doubtful; see the notes after them.", "values": {"electron_mass_mₑ": 3.2, "electron_density_of_states_mass_mₑ": 9.2, "effective_density_of_conduction_states_at_300_K_per_cm3": 7e+20, "conduction_bottom_at": "X", "distance_to_the_next_conduction_band_eV": 0.0, "hole_mass_mₑ": 2.2, "hole_density_of_states_mass_mₑ": 7.9, "effective_density_of_valence_states_at_300_K_per_cm3": 5.6e+20, "valence_top_at": "Γ", "distance_to_the_next_valence_band_eV": 0.0}, "structure": {"cell": {"a": 11.372}, "sites": [["Cs", "8c", 0.25, 0.25, 0.25], ["K", "4a", 0, 0, 0], ["Sc", "4b", 0.5, 0.5, 0.5], ["Br", "24e", 0.2686, 0, 0]], "relaxed_in": "r²SCAN+rVV10", "starting_structure": "a calculated one from the Materials Project"}, "ground_state": {"method": "r²SCAN+rVV10", "program": "dft", "energy_above_hull_meV_per_atom": 14, "magnetic_order": "none"}, "notes_on_the_results": {"notes": ["Three bands meet at the valence top, to within 5 meV."], "on_the_method": {"known_error": "We have no test on bands as narrow as its electrons', whose masses depend strongly on the functional, and whose real carriers often hop as small polarons, while in our tests the holes' masses of nine semiconductors were 13% off HSE06's."}}, "run_times": {"this_property": ["r²SCAN+rVV10 single point with band energies, 3 runs (10 atoms, 3×3×3 k-mesh): from 8 s (bands at 10 k-points) to 9 s (bands at 2 k-points) on 4 vCPUs, summing to 26 s.", "r²SCAN+rVV10 single point with band energies, 4 runs (10 atoms, 3×3×3 k-mesh): from 5 s (bands at 61 k-points) to 23 s (bands at 320 k-points) on 16 vCPUs, summing to 57 s.", "BoltzTraP2, band interpolation and Boltzmann transport (10 atoms, 9 bands, 194 irreducible k-points): 9 s on 4 vCPUs (AMD EPYC).", "Together these used 18 vCPU-minutes."]}}